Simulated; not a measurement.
{"formula": "C10H7Br5O2", "space_group": "Cc", "property": "spin–orbit splittings at the band edges", "method": {"name": "r²SCAN with spin–orbit coupling", "program": "dft", "known_error": "In our tests on 11 semiconductors with no atom heavier than tellurium, r²SCAN's split-off energies were typically 5% under the measured ones (in Carrier and Wei, arXiv:cond-mat/0403409), while its gaps are usually too narrow, and its spin splittings have had only one test against measurement (Sakano et al., arXiv:1205.3005)."}, "notes": ["The bands, and so the gap, were made self-consistent with spin–orbit coupling, with no atom moved.", "Coordinates of k are in the reciprocal axes of the conventional cell.", "The remaining notes are on the crystal's structure and ground state.", "In a crystal of molecules, the gap in r²SCAN+rVV10 was typically 35 to 45% narrower than by G₀W₀ in our tests."], "values": {"r²SCAN_gap_without_the_coupling_eV": 3.35, "r²SCAN_gap_with_the_coupling_eV": 3.34, "valence_top_at": "near k = (0.5, 0.33, 0.17)", "conduction_bottom_at": "Γ", "valence_spin_splitting_meV": 4, "valence_spin_splitting_coefficient_α_eV_Å": 0.05, "conduction_spin_splitting_meV": 0, "conduction_spin_splitting_coefficient_α_eV_Å": "under 0.05"}, "structure": {"cell": {"a": 4.472, "b": 22.547, "c": 13.169, "beta": 90.64}, "sites": [["C", "4a", 0, 0.0632, 0], ["C", "4a", 0.0753, 0.1663, 0.8868], ["C", "4a", 0.1435, 0.1379, 0.4047], ["C", "4a", 0.1643, 0.1272, 0.2269], ["C", "4a", 0.1825, 0.1081, 0.0397], ["C", "4a", 0.212, 0.1598, 0.9821], ["C", "4a", 0.3389, 0.1014, 0.14], ["C", "4a", 0.3577, 0.1367, 0.4935], ["C", "4a", 0.3607, 0.4318, 0.4049], ["C", "4a", 0.4014, 0.3802, 0.348], ["H", "4a", 0.0416, 0.3323, 0.9823], ["H", "4a", 0.0553, 0.3761, 0.64], ["H", "4a", 0.0668, 0.1827, 0.3878], ["H", "4a", 0.2374, 0.15, 0.5617], ["H", "4a", 0.3845, 0.0549, 0.1566], ["H", "4a", 0.4468, 0.0922, 0.5062], ["H", "4a", 0.449, 0.3904, 0.9166], ["O", "4a", 0.2974, 0.1153, 0.3158], ["O", "4a", 0.4359, 0.3443, 0.7179], ["Br", "4a", 0.1278, 0.495, 0.3539], ["Br", "4a", 0.129, 0.2363, 0.8117], ["Br", "4a", 0.2192, 0.3728, 0.219], ["Br", "4a", 0.4386, 0.4943, 0.0796], ["Br", "4a", 0.438, 0.2228, 0.0384]], "relaxed_in": "r²SCAN+rVV10", "starting_structure": "a measured one from the Crystallography Open Database"}, "ground_state": {"method": "r²SCAN+rVV10", "program": "dft", "energy_above_hull_meV_per_atom": 237, "magnetic_order": "none"}, "notes_on_the_results": {"notes": ["Without the coupling, neither edge is a threefold level that lies clear of the other bands, so no split-off energy is given.", "Spins at the valence edge: the band's two branches lie 4.3 meV apart. The edge lies 0.092 Å⁻¹ from the zone-boundary point k = (0.5, 0.5, 0), where time reversal makes them meet, and 2.1 meV higher than the band there. Near that point they part by 2αk, with a linear coefficient α of 0.05 eV Å roughly along [2 0 1] and next to nothing across it. The spins keep mostly to one axis, roughly along [3 −1 −1]. Their component along it makes up 95% of their squared length, with each direction of k weighted by its splitting squared. The points that are equivalent to it, or nearly, have other axes, and over them all the share is 60%. Rashba's pattern makes up 41% of the spins' squared length, with the same weights.", "Spins at the conduction edge: the band's two branches lie within 1 meV of each other. Near Γ they have no splitting that is linear in k, or one with a coefficient under 0.05 eV Å. The fit gives about 0.019, which is too small to be resolved here."]}, "run_times": {"this_property": ["r²SCAN single point, 2 runs (48 atoms): 20 s (20 k-points) and 56 s (81 k-points) on 16 vCPUs.", "r²SCAN single point with band energies, 2 runs (48 atoms, 20 k-points): 13 s (bands at 34 k-points) and 34 s (bands at 20 k-points) on 16 vCPUs.", "r²SCAN+SOC single point with band energies (48 atoms, 20 k-points, with a search for the band edges over many further k-points): 95 s on 16 vCPUs (AMD EPYC).", "Together these used 58 vCPU-minutes."]}}